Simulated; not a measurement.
{"formula": "La6Al2GeS14", "space_group": "P3", "property": "electric field gradients and quadrupole couplings", "method": {"name": "r²SCAN", "program": "dft", "known_error": "In our tests on 74 crystals, 83 quadrupole couplings of various elements lay typically 10% from the measured ones, and within 25% four times in five, though small ones can be far off."}, "notes": ["The gradients are for atoms at rest. Vzz is the tensor's principal value of largest size. A coupling is the size of eQVzz/h, for the isotope's tabulated quadrupole moment Q (Stone, IAEA, INDC(NDS)-0833, 2021). A site's number counts its element's sites in the structure's order.", "The remaining notes are on the crystal's structure and ground state.", "The gap in r²SCAN is typically 20 to 30% too narrow, by our tests."], "caution": "Some of these results are doubtful; see the notes after them.", "values": {"sites": {"La1": {"Vzz_1e21_V_per_m2": -9.96, "asymmetry": 0.92, "isotope": "139La", "quadrupole_coupling_size_MHz": 49.6, "highest_NQR_line_MHz": 9.66}, "La2": {"Vzz_1e21_V_per_m2": 12.2, "asymmetry": 0.67, "isotope": "139La", "quadrupole_coupling_size_MHz": 60.6, "highest_NQR_line_MHz": 12.4}, "Al1": {"Vzz_1e21_V_per_m2": -0.67, "asymmetry": 0.0, "Vzz_axis": "along c (towards a neighbouring S)", "isotope": "27Al", "quadrupole_coupling_size_MHz": 2.37, "highest_NQR_line_MHz": 0.711}, "Al2": {"Vzz_1e21_V_per_m2": 0.27, "asymmetry": 0.0, "Vzz_axis": "along c", "isotope": "27Al", "quadrupole_coupling_size_MHz": 0.969, "highest_NQR_line_MHz": 0.291}, "Ge": {"Vzz_1e21_V_per_m2": -1.78, "asymmetry": 0.0, "isotope": "73Ge", "quadrupole_coupling_size_MHz": 8.43, "highest_NQR_line_MHz": 1.41}, "S1": {"Vzz_1e21_V_per_m2": 3.11, "asymmetry": 0.0, "isotope": "33S", "quadrupole_coupling_size_MHz": 5.22, "highest_NQR_line_MHz": 2.61}, "S2": {"Vzz_1e21_V_per_m2": 13.7, "asymmetry": 0.0, "isotope": "33S", "quadrupole_coupling_size_MHz": 23.1, "highest_NQR_line_MHz": 11.5}, "S3": {"Vzz_1e21_V_per_m2": 4.8, "asymmetry": 0.23, "isotope": "33S", "quadrupole_coupling_size_MHz": 8.05, "highest_NQR_line_MHz": 4.06}, "S4": {"Vzz_1e21_V_per_m2": 5.05, "asymmetry": 0.15, "isotope": "33S", "quadrupole_coupling_size_MHz": 8.47, "highest_NQR_line_MHz": 4.25}, "S5": {"Vzz_1e21_V_per_m2": 4.21, "asymmetry": 0.25, "isotope": "33S", "quadrupole_coupling_size_MHz": 7.07, "highest_NQR_line_MHz": 3.57}, "S6": {"Vzz_1e21_V_per_m2": 13.6, "asymmetry": 0.06, "isotope": "33S", "quadrupole_coupling_size_MHz": 22.8, "highest_NQR_line_MHz": 11.4}}}, "structure": {"cell": {"a": 10.289, "c": 5.936}, "sites": [["La", "3d", 0.102, 0.2993, 0], ["La", "3d", 0.4598, 0.4321, 0.5129], ["Al", "1a", 0, 0, 0.586], ["Al", "1b", "1/3", "2/3", 0.7409], ["Ge", "1c", "2/3", "1/3", 0.0893], ["S", "1a", 0, 0, 0.2146], ["S", "1c", "2/3", "1/3", 0.7216], ["S", "3d", 0.1026, 0.5805, 0.9676], ["S", "3d", 0.1825, 0.4351, 0.512], ["S", "3d", 0.231, 0.1462, 0.7311], ["S", "3d", 0.4407, 0.1857, 0.2361]], "relaxed_in": "r²SCAN", "starting_structure": "a guess, made by putting other elements into another crystal's structure, and relaxing or resizing it with learned potentials"}, "ground_state": {"method": "r²SCAN", "program": "dft", "energy_above_hull_meV_per_atom": 1, "magnetic_order": "none"}, "notes_on_the_results": {"notes": ["By Löwdin's projections, Al1's p orbital along the axis of Vzz holds 0.57 electrons, and the two across it 0.55 each on average; Al2's p orbital along the axis of Vzz holds 0.56 electrons, and the two across it 0.58 each on average. These counts move charge from anions to cations, so they compare only between sites with like neighbours, and to about 0.03 electron. In our tests an imbalance of under 0.2 electron followed the gradient poorly.", "Where the asymmetry is near 1, Vzz's sign and axis say little."]}, "run_times": {"this_property": ["r²SCAN single point with electric field gradients (23 atoms, 112 k-points): 20 s on 16 vCPUs (AMD EPYC).", "r²SCAN single point (23 atoms, 112 k-points): 25 s on 16 vCPUs (AMD EPYC).", "Together these used 12 vCPU-minutes."]}}